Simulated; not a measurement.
{"what": "The least recoil energy that knocks TiF off a surface, as in sputtering and in the ion step of plasma atomic layer etching", "surface": "a rearranged form of fluorinated rutile TiO₂(110), with terminal F and bridging F", "kick": "It's given to the group TiF, led by its Ti, along the outward normal. All its atoms get the same velocity, whereas a real collision usually hits one. Of a recoil of the Ti alone, only 72% would be the motion of the group as a whole, so its threshold could be quite different.", "series": "Other records change the material, its ending, the modifier, its coverage, the kicked atoms or the angle.", "method": "Born–Oppenheimer molecular dynamics in plane-wave PAW DFT, with r²SCAN in VASP, a cutoff of 400 eV and no dipole correction. It has Γ alone, Gaussian smearing of 0.08 eV, whose free energy it follows, and the PAW files F, H, O and Ti_pv.", "search": "The kicked atoms are given one common velocity, and the rest start still, at 0 K. Velocity Verlet moves them on VASP's forces, with no thermostat and a time step that keeps each move under about 0.1 Å. As bonds stretch, the electrons are solved again from spin-polarised starts, and a lower state is taken. A trial near the threshold then goes back to about where that state became the lower. The energy that it still gains is added to the outward motion of the kicked atoms and their ligands. A trial ends once the leading atom has turned back, or has come clear, with whatever it carries, by 2.5 Å more than the covalent radii's sum and at least 4 Å, or by 0.8 Å less once it's over the whole slab and pulled by under 0.2 eV/Å. One that does neither in 1.6 ps or 700 steps, or that nears the slab's next image, counts as not leaving. One that is clear counts as leaving if it has energy to spare. That is its kinetic energy along the normal, less the binding that remains and the numerical drift of the total energy, of which a hot molecule, or one with atoms that weren't kicked, is charged only its rise's share. The binding comes from the slab and the fragment calculated apart, each neutral and as it stands. Kicks are tried until one that takes it off and one that doesn't lie within 6%. That assumes that a stronger kick never does less, which can fail where the atom runs into others or can take them with it. Where that seemed likely, a weaker kick was tried too.", "limits": "This is one site and one direction, and counts only the first flight. What leaves is taken to be neutral, and the electrons stay in their lowest state that was found. Their total spin is free to change, which a real flight may be too quick for, and would then cost more. There are no vibrations, which would spread the threshold, and no spin–orbit coupling, which would lower it for a heavy open-shell atom. It isn't the ion energy at which sputtering begins, since an ion passes on only part of its energy, and that has to be turned outwards.", "check_against_measurements": "Three thresholds in r²SCAN were checked against electron-beam damage. A threshold's largest part is the energy to free an atom, which was checked by 24 elements' cohesive energies, without zero-point or spin–orbit terms. In r²SCAN those are a mean of 0.36 eV (6%) off, and the differences between elements 0.51 eV (25%), of which 94% have the right sign. The three thresholds meet the marks that were set beforehand, and those differences miss theirs, of 20%. Neither check has a surface of this sort, so it's unchecked.", "slab": "Ti₃₆F₁₂H₁₂O₇₂, over 115 Å². The slab was cut from the bulk crystal, with 3 trilayers, of which the lowest is held. Some of the top layer's O were each exchanged for two F, at places that were sought with the learned potential PET-MAD and ranked in r²SCAN+rVV10. Its back has split water, which stands in for the crystal below. Binding on this face swings with the number of layers. On the bare slab, split water is bound about 0.1 eV (8%) more strongly than the mean for six and seven layers, and NH₃ within 2% of it. The slab's highest filled level lies in its lower half, about 0.3 eV inside the upper half's gap. The slab's lowest empty level lies in its lower half, about 0.2 eV inside the upper half's gap. This is the ordered form. One in which a few F have changed places with in-plane O is lower by about 0.01 eV for each F. All that, and any count in its name, describes the surface as it was first made. A further search with nothing added, on learned potentials and then in DFT, found a rearranged form, which is the start here. Its energy against the first, in eV a cell, is -0.50 in r²SCAN+rVV10, -1.44 in RPBE and -0.67 in rev-vdW-DF2. Back bonds broken: 5 Ti–O and 2 Ti–F. New ones: 1 Ti–F and 2 Ti–O. Some F has gone into the slab, down to 3.2 Å under its top cation. A real surface needn't have this form. Its lattice is r²SCAN+rVV10's, from our DFT code. Its free atoms were relaxed in r²SCAN in VASP, to a largest force of 0.04 eV/Å.", "threshold_in_r²SCAN": {"eV": 11.0, "between_eV": [10.79, 11.14], "found": "where the spare energy vanishes, by interpolation", "the_Ti_leaves_just_above_it_as": "TiF₃O"}, "the_kicked_atoms": {"about": "In r²SCAN, before the kick. Bonds are judged by distance, up to 1.25 times the covalent radii's sum, but none is counted between a compound's cations, and only one for an H on a non-metal. Bader's charges scatter by about 0.1 e between like atoms.", "kicked_mass_Da": 66.9, "depth_of_the_Ti_under_the_highest_atom_Å": 1.74, "bonds_to_the_rest_Å": {"Ti–O": [1.81, 2.08], "Ti–F": [1.92, 2.0, 2.06]}, "bonds_within_the_group_Å": {"Ti–F": [1.76]}, "Bader_charges_e": {"the_kicked_Ti": 2.36, "the_whole_group": 1.8, "mean_of_the_atoms_that_hold_it": {"F": -0.69, "O": -1.04}}, "the_slab's_gap_on_these_k_points_eV": 2.22}, "frozen_removal_energy": {"about": "The energy to take the kicked atoms far away with every atom frozen, theirs and the slab's, as single points on the r²SCAN structure. The slab and the free atoms are each neutral, and each the lowest that a few starting spins led to. The other methods start from r²SCAN's electronic states, and only rVV10 has long-range dispersion. Nothing relaxes, so it's more than a desorption energy.", "eV": {"r²SCAN": 17.82, "r²SCAN+rVV10": 18.05, "PBEsol": 17.94, "RPBE": 16.17, "HSE06": 17.76}, "the_methods": "agree that it costs energy", "spread_eV": 1.88, "spread_%_of_r²SCAN's": 10.5, "moments_in_r²SCAN_μB": {"free TiF": 3, "the slab that is left": 2.77}}, "trials_in_r²SCAN": [{"kick_eV": 9.171, "outcome": "the Ti turned back", "after_fs": 208, "steps_calculated": 83, "highest_rise_of_the_group's_centre_Å": 2.15, "drift_of_the_total_energy_%_of_the_kick": 4.4}, {"kick_eV": 10.79, "outcome": "TiF₃O comes clear, but would fall back", "after_fs": 191, "steps_calculated": 77, "highest_rise_of_the_group's_centre_Å": 3.14, "binding_that_remains_eV": 0.59, "spare_eV": -0.35, "gained_by_changes_of_spin_state_eV": 0.03, "drift_of_the_total_energy_%_of_the_kick": 3.3}, {"kick_eV": 11.14, "outcome": "TiF₃O leaves", "after_fs": 163, "steps_calculated": 70, "highest_rise_of_the_group's_centre_Å": 3.1, "kinetic_energy_along_the_normal_eV": 0.69, "binding_that_remains_eV": 0.3, "spare_eV": 0.24, "gained_by_changes_of_spin_state_eV": 0.02, "drift_of_the_total_energy_%_of_the_kick": 2.6}, {"kick_eV": 11.5, "outcome": "TiF₃O leaves", "after_fs": 155, "steps_calculated": 68, "highest_rise_of_the_group's_centre_Å": 3.15, "kinetic_energy_along_the_normal_eV": 0.93, "binding_that_remains_eV": 0.41, "spare_eV": 0.35, "gained_by_changes_of_spin_state_eV": 0.01, "drift_of_the_total_energy_%_of_the_kick": 2.9}, {"kick_eV": 12.26, "outcome": "TiF₃O leaves", "after_fs": 122, "steps_calculated": 59, "highest_rise_of_the_group's_centre_Å": 2.63, "kinetic_energy_along_the_normal_eV": 1.4, "binding_that_remains_eV": 0.17, "spare_eV": 1.13, "gained_by_changes_of_spin_state_eV": 0.02, "drift_of_the_total_energy_%_of_the_kick": 1.7}, {"kick_eV": 14.02, "outcome": "TiF₃O leaves", "after_fs": 118, "steps_calculated": 61, "highest_rise_of_the_group's_centre_Å": 2.83, "kinetic_energy_along_the_normal_eV": 2.31, "binding_that_remains_eV": -0.01, "spare_eV": 2.18, "gained_by_changes_of_spin_state_eV": 0.03, "drift_of_the_total_energy_%_of_the_kick": 1.8}, {"kick_eV": 18.81, "outcome": "TiF₂O leaves", "after_fs": 113, "steps_calculated": 79, "highest_rise_of_the_group's_centre_Å": 3.58, "kinetic_energy_along_the_normal_eV": 3.82, "spare_eV": 3.29, "gained_by_changes_of_spin_state_eV": 0.01, "drift_of_the_total_energy_%_of_the_kick": 1.4}, {"kick_eV": 25.24, "outcome": "TiF₂O leaves", "after_fs": 88, "steps_calculated": 63, "highest_rise_of_the_group's_centre_Å": 4.55, "kinetic_energy_along_the_normal_eV": 7.32, "binding_that_remains_eV": 0.12, "spare_eV": 7.14, "gained_by_changes_of_spin_state_eV": 0.01, "drift_of_the_total_energy_%_of_the_kick": 0.3}], "the_slowest_flight_that_left": {"about": "In r²SCAN, after the kick of 11.14 eV. The rise, the kinetic energy and the pull are along the normal, for the centre of mass of the kicked atoms with any ligands that hung on them, less any that have broken away. Their moment is that within the PAW spheres, which hold only part of it.", "columns": ["fs", "rise_Å", "kinetic_energy_eV", "the_cell's_potential_energy_eV", "pull_back_eV_per_Å", "moment_μB"], "rows": [[9.33, 0.51, 9.47, 1.55, 5.96, 0.0], [19.75, 1.0, 5.78, 4.07, 8.72, 0.0], [36.51, 1.5, 1.32, 6.07, 6.3, 0.0], [81.94, 2.0, 0.12, 7.51, -3.21, 0.0], [127.53, 2.52, 1.01, 7.71, -4.71, 0.02], [154.45, 3.02, 0.53, 8.17, 4.68, 0.12]], "hardest_pull_eV_per_Å": 9.44, "at_a_rise_of_Å": 1.3, "as_TiF₃O_comes_clear": {"angle_from_the_normal_deg": 33, "kinetic_energy_of_its_sideways_motion_eV": 0.28, "kinetic_energy_of_its_rotation_and_vibration_eV": 1.06, "kinetic_energy_of_the_slab_eV": 1.73, "largest_move_of_an_atom_of_the_slab_Å": 0.75}}, "tests_of_the_method": {"The frozen removal energy in r²SCAN on a shifted 2×2 mesh": {"eV": 17.86, "difference_eV": 0.04, "difference_%": 0.2}}, "structure": {"about": "In Å, with atoms counted from 0.", "cell": [[10.972, 0.0, 0.0], [3.312, 10.46, 0.0], [0.0, 0.0, 26.4]], "symbols": ["O", "O", "O", "O", "O", "O", "H", "H", "H", "H", "H", "H", "H", "H", "H", "H", "H", "H", "O", "O", "O", "O", "O", "O", "Ti", "Ti", "Ti", "Ti", "Ti", "Ti", "Ti", "Ti", "Ti", "Ti", "Ti", "Ti", "O", "O", "O", "O", "O", "O", "O", "O", "O", "O", "O", "O", "O", "O", "O", "O", "O", "O", "O", "O", "O", "O", "O", "O", "Ti", "Ti", "Ti", "Ti", "Ti", "Ti", "Ti", "Ti", "Ti", "Ti", "Ti", "Ti", "O", "O", "O", "O", "O", "O", "O", "O", "O", "O", "O", "O", "O", "O", "O", "O", "O", "O", "O", "O", "O", "Ti", "Ti", "Ti", "Ti", "Ti", "Ti", "Ti", "Ti", "Ti", "Ti", "Ti", "Ti", "O", "F", "F", "O", "O", "O", "O", "O", "F", "F", "F", "O", "F", "O", "O", "O", "F", "O", "F", "O", "F", "F", "F", "F", "O", "O", "O"], "positions": [[9.626, 6.812, 2.391], [3.415, 10.298, 2.391], [4.865, 3.325, 2.391], [2.484, 1.582, 2.391], [7.245, 5.068, 2.391], [12.007, 8.555, 2.391], [0.694, 0.504, 2.0], [5.455, 3.991, 2.0], [10.216, 7.477, 2.0], [3.074, 2.247, 2.0], [7.836, 5.734, 2.0], [12.597, 9.221, 2.0], [7.132, 10.228, 2.433], [8.581, 3.255, 2.433], [2.371, 6.741, 2.433], [10.962, 4.998, 2.433], [4.751, 8.485, 2.433], [6.2, 1.511, 2.433], [7.608, 9.588, 3.001], [9.057, 2.615, 3.001], [2.846, 6.102, 3.001], [11.438, 4.358, 3.001], [5.227, 7.845, 3.001], [6.676, 0.872, 3.001], [0.0, 0.0, 4.27], [4.761, 3.487, 4.27], [9.523, 6.973, 4.27], [2.381, 1.743, 4.27], [7.142, 5.23, 4.27], [11.903, 8.717, 4.27], [10.247, 3.487, 4.27], [4.037, 6.974, 4.27], [5.486, 0.0, 4.27], [6.417, 8.717, 4.27], [7.867, 1.743, 4.27], [1.656, 5.23, 4.27], [11.413, 1.895, 4.27], [5.202, 5.382, 4.27], [9.964, 8.869, 4.27], [2.822, 3.639, 4.27], [7.583, 7.125, 4.27], [9.032, 0.152, 4.27], [4.321, 1.591, 4.27], [9.082, 5.078, 4.27], [2.871, 8.565, 4.27], [5.252, 10.308, 4.27], [6.701, 3.335, 4.27], [11.463, 6.821, 4.27], [7.608, 9.588, 5.538], [9.057, 2.615, 5.538], [2.846, 6.102, 5.538], [11.438, 4.358, 5.538], [5.227, 7.845, 5.538], [6.676, 0.872, 5.538], [3.353, 10.45, 6.298], [4.793, 3.467, 6.294], [9.537, 6.943, 6.307], [2.406, 1.722, 6.307], [7.174, 5.207, 6.318], [11.925, 8.696, 6.289], [7.646, 9.588, 7.616], [9.08, 2.588, 7.635], [2.88, 6.079, 7.527], [11.449, 4.326, 7.572], [5.276, 7.822, 7.536], [6.715, 0.838, 7.496], [1.197, 0.822, 7.665], [6.041, 4.363, 7.535], [10.7, 7.772, 7.47], [3.586, 2.597, 7.458], [8.349, 6.09, 7.719], [13.172, 9.591, 7.487], [4.777, 1.011, 7.586], [9.521, 4.49, 7.59], [3.307, 7.971, 7.561], [5.671, 9.714, 7.549], [7.137, 2.741, 7.57], [11.909, 6.24, 7.559], [11.022, 2.454, 7.543], [4.798, 5.934, 7.535], [9.578, 9.435, 7.543], [2.428, 4.195, 7.532], [7.174, 7.666, 7.509], [8.634, 0.699, 7.504], [4.755, 3.491, 8.845], [9.552, 6.995, 8.879], [2.399, 1.733, 8.87], [7.14, 5.23, 8.882], [11.932, 8.707, 8.819], [7.537, 9.451, 9.472], [2.89, 6.065, 9.545], [11.495, 4.341, 9.531], [5.274, 7.796, 9.558], [3.352, 10.424, 11.073], [4.788, 3.41, 10.679], [9.542, 6.873, 11.003], [2.416, 1.696, 10.784], [7.142, 5.16, 11.046], [12.011, 8.647, 10.585], [10.129, 3.319, 10.905], [4.125, 6.923, 10.763], [8.134, 11.535, 12.734], [6.577, 8.756, 10.765], [7.793, 1.605, 11.088], [1.653, 5.157, 10.733], [4.335, 1.574, 10.778], [2.799, 1.449, 12.705], [10.09, 8.827, 10.924], [9.106, 2.549, 9.55], [5.205, 5.352, 10.933], [3.297, 10.451, 8.856], [2.895, 8.503, 10.878], [9.879, 11.406, 12.261], [11.44, 4.346, 12.065], [5.232, 7.824, 12.066], [3.356, 10.367, 12.838], [1.937, -0.216, 10.83], [9.625, 7.014, 12.769], [0.476, 1.866, 10.95], [12.312, 10.503, 10.981], [2.823, 3.622, 10.909], [6.855, 0.883, 9.476], [9.017, 2.551, 12.085], [8.222, 13.451, 12.746], [7.617, 7.125, 10.937], [2.871, 6.085, 12.055], [7.538, 9.704, 12.213], [8.121, 11.238, 14.469], [7.2, 5.131, 12.81], [11.532, 6.803, 10.884], [9.123, 5.053, 10.871], [6.723, 3.3, 10.806]], "held_atoms": [0, 1, 2, 3, 4, 5, 6, 7, 8, 9, 10, 11, 12, 13, 14, 15, 16, 17, 18, 19, 20, 21, 22, 23, 24, 25, 26, 27, 28, 29, 30, 31, 32, 33, 34, 35, 36, 37, 38, 39, 40, 41, 42, 43, 44, 45, 46, 47, 48, 49, 50, 51, 52, 53], "kicked_atoms": [101, 127], "direction_of_the_kick": [0, 0, 1], "moves_of_over_0.2_Å_by_the_end_of_the_trial_at_11.14_eV": {"Ti 60": [-0.03, -0.06, 0.28], "O 89": [-0.09, 0.03, 0.23], "Ti 99": [0.17, 0.07, 0.13], "Ti 101": [0.33, 0.86, 3.12], "Ti 102": [-0.06, -0.17, 0.25], "Ti 103": [0.25, 0.19, -0.27], "O 105": [-0.25, 0.23, 0.67], "F 106": [0.95, -0.28, 2.34], "O 112": [-0.21, 1.07, 2.19], "F 115": [-0.14, -0.02, 0.23], "O 116": [-0.05, -0.01, 0.31], "F 117": [-0.04, -0.24, 0.11], "F 123": [0.29, 0.74, 2.88], "O 124": [-0.03, -0.2, -0.12], "F 126": [0.19, -0.69, 0.11], "F 127": [-0.1, 0.64, 3.07], "F 128": [-0.05, 0.12, 0.18], "O 131": [0.04, -0.06, 0.22]}}, "run_times": ["r²SCAN relaxation in VASP (132 atoms): 1,087 s on 32 vCPUs (AMD EPYC).", "single point in VASP (r²SCAN), 11 runs (127 to 132 atoms): 82 to 2,774 s each on 32 vCPUs (AMD EPYC, Intel Xeon).", "single points of a free atom or molecule in VASP, in several spin states (r²SCAN), 8 runs (2 to 5 atoms): 181 to 866 s each on 16 vCPUs (AMD EPYC, Intel Xeon).", "a leg of a r²SCAN trajectory in VASP, 32 runs (132 atoms): 1,309 to 6,770 s each on 32 vCPUs (AMD EPYC, Intel Xeon).", "single points in VASP (r²SCAN, r²SCAN+rVV10, PBEsol, RPBE), 2 runs (130 to 132 atoms): 196 to 1,584 s each on 32 vCPUs (AMD EPYC).", "single points of a free atom or molecule in VASP, in several spin states (r²SCAN, r²SCAN+rVV10, PBEsol, RPBE) (2 atoms): 258 s on 16 vCPUs (AMD EPYC).", "r²SCAN single point in VASP, with Bader's charges by critic2 (132 atoms): 182 s on 32 vCPUs (Intel Xeon).", "single points in VASP (r²SCAN, HSE06), 2 runs (130 to 132 atoms): 1,322 to 9,518 s each on 32 vCPUs (AMD EPYC).", "single points of a free atom or molecule in VASP, in several spin states (r²SCAN, HSE06) (2 atoms): 289 s on 16 vCPUs (AMD EPYC)."]}